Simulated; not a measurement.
{"formula": "Pt3Au7", "space_group": "C2/m", "property": "optical response and colour of a metal", "method": {"name": "r²SCAN", "program": "dft", "known_error": "In our tests on 21 metals, its reflectance near 633 nm missed the measured one by 4 percentage points in the median, but by 19 to 28 in copper, TiN and AuAl₂, and in an earlier test by 38 in VN."}, "notes": ["The spectrum is that of independent particles, without local fields or spin–orbit coupling. The free electrons' damping isn't calculated, but taken as 0.1 eV. The transitions between bands are smeared by 0.1 eV, and their lifetimes, which would smooth peaks and dips, are left out.", "A reflectance is a flat surface's at normal incidence, and the colour is that of its mirror reflection in daylight. They and ε are means over polarisations. The film is free-standing and has that mean ε, and the sunlight is AM1.5G. The sphere is far smaller than the wavelength, and a value for a range is a mean over photon energy.", "r²SCAN puts the filled d bands of Au too high, so any transitions from them begin too low, in a true metal by some tenths of an eV.", "The lowest plasmon is taken as the first energy at which ε₁ rises through zero with an ε₂ under 2, or under 5 if that zero is sharp. The strongest peak of energy loss can lie far higher. Over 8 eV ε₁ often grazes zero, so the plasmon can be many eV wide, and another zero could have counted. Its energy hasn't been tested against measurement."], "values": {"unscreened_plasma_energy_of_free_electrons_eV": 5.95, "least_unscreened_plasma_energy_over_polarisations_eV": 5.7, "polarisation_of_plasmon_and_onset": "in the direction in which the crystal conducts best", "lowest_plasmon_eV": 23.88, "interband_onset_eV": null, "reflectance_percent": {"450 nm": 55, "550 nm": 59, "633 nm": 63, "650 nm": 64}, "permittivity_at_633_nm": {"ε1": -8.8, "ε2": 17}, "interband_ε2": {"0.5 eV": 68, "0.75 eV": 40, "1 eV": 31, "1.25 eV": 29, "1.5 eV": 24, "2 eV": 16, "3 eV": 11, "5 eV": 5.3}, "plasmonic_quality_−ε1/ε2_at_633_nm": 0.51, "colour_CIELAB": {"L*": 82, "a*": 1, "b*": 4, "C*": 4}, "sunlight_absorbed_by_an_opaque_piece_percent": 33, "daylight_through_a_10_nm_film_percent": 27, "width_of_hyperbolic_range_eV": 0.0, "absorption_of_a_small_sphere_in_water_um2_per_um3": {"400 to 700 nm": 19, "700 to 1350 nm": 4.5}, "mean_interband_ε2_from_800_to_2500_nm": 36}, "structure": {"cell": {"a": 14.594, "b": 4.108, "c": 5.736, "beta": 102.46}, "sites": [["Pt", "2a", 0, 0, 0], ["Pt", "4i", 0.2006, 0, 0.5978], ["Au", "2c", 0, 0, 0.5], ["Au", "4i", 0.2001, 0, 0.1017], ["Au", "4i", 0.3987, 0, 0.6988], ["Au", "4i", 0.4001, 0, 0.1996]], "relaxed_in": "r²SCAN", "starting_structure": "a calculated one from the Alexandria database"}, "ground_state": {"method": "r²SCAN", "program": "dft", "energy_above_hull_meV_per_atom": 36, "magnetic_order": "none"}, "notes_on_the_results": {"notes": ["The free electrons' plasma energy is 5.95 eV (6.4 at 31° from c, 5.8 at 43° from a and 5.7 along b). The plasmon is given for light polarised in the direction in which the crystal conducts best. That polarisation's ε₁ first rises through zero at 5.18 eV, but with an ε₂ of 5.1 that is too damped to count as a plasmon. The lowest zero that is sharp, or has little loss, is the plasmon at 23.88 eV.", "For light polarised in the direction in which the crystal conducts best, the ε₂ of the transitions between bands is already over 1 at 0.3 eV, the lowest energy that is looked at, so no onset is given. A clear window, in which it stays under 1 just above the plasmon, is looked for only where the plasmon lies under 5 eV.", "At 633 nm, depending on the polarisation, the reflectance runs from 62 to 65%, a contrast of 3 points.", "The absorption of a small sphere of it in water has no strong, clear peak between 0.5 and 5 eV, but rises to 71 μm² per μm³ by 5 eV. The sphere's plasmon needs ε₁ near −3.5 and a small ε₂.", "From 5.00 eV to 5.21 eV, ε₁ is negative for one polarisation and positive for another. But to count as hyperbolic it has to be larger in size than ε₂ in both, and no such range is 0.05 eV wide. Within that stretch it comes nearest at 5.11 eV, where ε is −0.11 + 5.2i at 20° from a and 0.11 + 5.3i at 33° from c."]}, "run_times": {"this_property": ["r²SCAN single point with independent-particle optics (10 atoms, 405 k-points, 161 bands, k·p interpolation between the k-points): 92 s on 16 vCPUs (Intel Xeon)."]}}